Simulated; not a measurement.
{"formula": "C9H6O3OsTe", "space_group": "P2_1/c", "property": "electric field gradients and quadrupole couplings", "method": {"name": "r²SCAN+rVV10", "program": "dft", "known_error": "These runs use's own PAW data, which differ from the ground state's."}, "notes": ["The gradients are for atoms at rest. Vzz is the tensor's principal value of largest size. A coupling is the size of eQVzz/h, for the isotope's tabulated quadrupole moment Q (Stone, IAEA, INDC(NDS)-0833, 2021). A site's number counts its element's sites in the structure's order.", "Spin–orbit coupling is left out, which can move the gradients at and beside Os and Te. In our tests it moved some heavy elements' by next to nothing, and Bi's in Bi₂Se₃ by over half.", "We haven't compared a gradient at Os with measurement, so the known error doesn't cover it.", "Our tests had no ²H. Where water or a CH₃, NH₃ or NH₄ group turns, a measured coupling is an average, and can be far smaller.", "The remaining notes are on the crystal's structure and ground state.", "In a crystal of molecules, the gap in r²SCAN+rVV10 was typically 35 to 45% narrower than by G₀W₀ in our tests.", "With spin–orbit coupling a gap in r²SCAN+rVV10 is usually too narrow, so it needn't be nearer the real one than the gap without."], "caution": "Some of these results are doubtful; see the notes after them.", "structure": {"cell": {"a": 9.084, "b": 6.095, "c": 20.46, "beta": 114.65}, "sites": [["Os", "4e", 0.0847, 0.0239, 0.422], ["H", "4e", 0.0669, 0.7041, 0.1097], ["H", "4e", 0.2056, 0.4971, 0.7367], ["H", "4e", 0.2647, 0.6398, 0.2958], ["H", "4e", 0.3014, 0.6967, 0.1414], ["H", "4e", 0.4229, 0.2845, 0.2703], ["H", "4e", 0.4614, 0.0522, 0.1141], ["C", "4e", 0.0113, 0.5983, 0.8289], ["C", "4e", 0.2062, 0.2453, 0.4022], ["C", "4e", 0.2679, 0.6718, 0.9726], ["C", "4e", 0.3262, 0.5332, 0.7769], ["C", "4e", 0.3629, 0.1316, 0.6225], ["C", "4e", 0.3592, 0.7375, 0.81], ["C", "4e", 0.3962, 0.5747, 0.1545], ["C", "4e", 0.4478, 0.1238, 0.2954], ["C", "4e", 0.4857, 0.2126, 0.1393], ["O", "4e", 0.0351, 0.168, 0.7284], ["O", "4e", 0.2735, 0.115, 0.8889], ["O", "4e", 0.3809, 0.7254, 0.5039], ["Te", "4e", 0.1278, 0.2356, 0.5479]], "relaxed_in": "r²SCAN+rVV10", "starting_structure": "a measured one from the Crystallography Open Database"}, "values": {"sites": {"Os": {"Vzz_1e21_V_per_m2": -34.5, "asymmetry": 0.03, "Vzz_axis": "along its bonds to C and H", "isotope": "189Os", "quadrupole_coupling_size_MHz": 718, "highest_NQR_line_MHz": 359}, "H1": {"Vzz_1e21_V_per_m2": 1.27, "asymmetry": 0.01, "isotope": "2H", "quadrupole_coupling_size_MHz": 0.088, "highest_NQR_line_MHz": 0.066}, "H2": {"Vzz_1e21_V_per_m2": 2.79, "asymmetry": 0.06, "isotope": "2H", "quadrupole_coupling_size_MHz": 0.193, "highest_NQR_line_MHz": 0.148}, "H3": {"Vzz_1e21_V_per_m2": 2.78, "asymmetry": 0.06, "isotope": "2H", "quadrupole_coupling_size_MHz": 0.192, "highest_NQR_line_MHz": 0.147}, "H4": {"Vzz_1e21_V_per_m2": 2.74, "asymmetry": 0.06, "isotope": "2H", "quadrupole_coupling_size_MHz": 0.189, "highest_NQR_line_MHz": 0.145}, "H5": {"Vzz_1e21_V_per_m2": 2.73, "asymmetry": 0.06, "isotope": "2H", "quadrupole_coupling_size_MHz": 0.189, "highest_NQR_line_MHz": 0.144}, "H6": {"Vzz_1e21_V_per_m2": 2.73, "asymmetry": 0.08, "isotope": "2H", "quadrupole_coupling_size_MHz": 0.189, "highest_NQR_line_MHz": 0.145}, "C1": {"Vzz_1e21_V_per_m2": -6.6, "asymmetry": 0.02}, "C2": {"Vzz_1e21_V_per_m2": -6.67, "asymmetry": 0.01}, "C3": {"Vzz_1e21_V_per_m2": -7.03, "asymmetry": 0.01}, "C4": {"Vzz_1e21_V_per_m2": 3.28, "asymmetry": 0.13}, "C5": {"Vzz_1e21_V_per_m2": -2.69, "asymmetry": 0.42}, "C6": {"Vzz_1e21_V_per_m2": 3.29, "asymmetry": 0.11}, "C7": {"Vzz_1e21_V_per_m2": 3.08, "asymmetry": 0.1}, "C8": {"Vzz_1e21_V_per_m2": 3.33, "asymmetry": 0.1}, "C9": {"Vzz_1e21_V_per_m2": 3.05, "asymmetry": 0.12}, "O1": {"Vzz_1e21_V_per_m2": 0.69, "asymmetry": 0.9, "isotope": "17O", "quadrupole_coupling_size_MHz": 0.429, "highest_NQR_line_MHz": 0.115}, "O2": {"Vzz_1e21_V_per_m2": -1.17, "asymmetry": 0.37, "isotope": "17O", "quadrupole_coupling_size_MHz": 0.723, "highest_NQR_line_MHz": 0.212}, "O3": {"Vzz_1e21_V_per_m2": -2.16, "asymmetry": 0.03, "isotope": "17O", "quadrupole_coupling_size_MHz": 1.34, "highest_NQR_line_MHz": 0.401}, "Te": {"Vzz_1e21_V_per_m2": 45.1, "asymmetry": 0.75}}}, "ground_state": {"method": "r²SCAN+rVV10", "program": "dft", "energy_above_hull_meV_per_atom": 263, "magnetic_order": "none"}, "notes_on_the_results": {"notes": ["Among the atoms of Os, Vzz lies along 2 different directions.", "By Löwdin's projections in the DFT code, Os's d orbitals hold 6.87 electrons, and dxy + dx²−y² − (dxz + dyz)/2 − dz² is −0.09, with z along the axis of Vzz. These counts move charge from anions to cations, so they compare only between sites with like neighbours, and to about 0.03 electron. A positive imbalance makes Vzz more positive, but uneven p orbitals, which aren't counted, often outweigh it.", "Where the asymmetry is near 1, Vzz's sign and axis say little.", "The remaining notes are on the crystal's structure and ground state.", "Its volume ends 8% smaller than in the measured structure from which it began. The calculation leaves out thermal and zero-point expansion.", "The ground state's band edges weren't searched for again with spin–orbit coupling, so its gap with that may be too wide."]}, "run_times": {"this_property": ["r²SCAN+rVV10 single point with electric field gradients (80 atoms, 36 k-points): 3.0 min on 4 vCPUs (Intel Xeon).", "r²SCAN+rVV10 single point (80 atoms, 36 k-points): 3.1 min on 16 vCPUs (Intel Xeon).", "Together these used 61 vCPU-minutes."]}}